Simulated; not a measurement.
{"formula": "CrSbF10", "space_group": "P2_1/c", "property": "electronic permittivity and Born charges", "method": {"name": "HSE06 perturbation theory, with the ions held, on the structure from r²SCAN+U+rVV10 (U = 1 eV on Cr), in its magnetic order", "program": "dft", "known_error": "In our tests of HSE06 on 15 magnetic insulators, beside four in which it gave no value or didn't finish, the electronic permittivity was typically 6% from the measured one, and no crystal's mean error was much over 10%, except in two compounds of Eu, whose values were 20 and 51% too high, but no tested crystal was made of layers or chains."}, "notes": ["The indices and the reflectance, at normal incidence, hold well below the gap and above the vibrations, and the polarisability is by Clausius and Mossotti's relation. A single permittivity is a mean over directions, and the single index and the reflectance follow from the mean electronic permittivity. The principal indices are listed lowest first, and the birefringence is their spread.", "Tensors have x along a and y in the plane of a and b, and a Born tensor is that of the atom at its site's listed position, with a row for each direction of the field. An element's sites are numbered in the structure's order.", "The structure's stability wasn't tested in HSE06.", "The values leave out spin–orbit coupling.", "The remaining notes are on the crystal's structure and ground state.", "In our tests on five chlorides and bromides, the gap in r²SCAN with a U was up to 1.5 eV too narrow. We have tested no fluoride, whose gap may be several eV too narrow.", "r²SCAN+U+rVV10 can choose the wrong magnetic order, or give one to a crystal that really has none."], "caution": "Some of these results are doubtful; see the notes after them.", "values": {"electronic_permittivity": 2.31, "refractive_index": 1.52, "principal_refractive_indices": [1.517, 1.521, 1.522], "birefringence": 0.005, "reflectance_below_the_gap": 0.043, "electronic_polarisability_Å3_per_formula_unit": 11.2, "electronic_permittivity_tensor": [[2.31, 0, 0], [0, 2.32, 0], [0, 0, 2.3]], "born_charges_e": [{"site": "Cr", "mean": 4.05, "tensor": [[4.07, 0.11, 0.07], [0.07, 4.08, 0.14], [0.07, -0.15, 4.0]]}, {"site": "Sb1", "mean": 4.35, "tensor": [[3.98, 0.43, 0.26], [0.38, 4.77, 0.38], [0.43, 0.67, 4.31]]}, {"site": "Sb2", "mean": 4.36, "tensor": [[4.01, 0.21, 0.37], [0.21, 4.42, 0.79], [0.05, 0.33, 4.63]]}, {"site": "F1", "mean": -0.71, "tensor": [[-1.35, -0.35, 0.14], [-0.33, -0.42, 0.03], [0.16, 0.05, -0.35]]}, {"site": "F2", "mean": -0.84, "tensor": [[-0.64, 0.05, -0.05], [0.01, -0.81, -0.16], [-0.06, -0.17, -1.06]]}, {"site": "F3", "mean": -1.15, "tensor": [[-0.74, -0.47, -0.44], [-0.47, -1.38, -0.76], [-0.38, -0.68, -1.32]]}, {"site": "F4", "mean": -0.82, "tensor": [[-0.76, -0.15, -0.08], [-0.16, -0.99, -0.08], [-0.07, -0.1, -0.72]]}, {"site": "F5", "mean": -1.13, "tensor": [[-0.71, -0.41, -0.38], [-0.43, -1.32, -0.71], [-0.39, -0.73, -1.36]]}, {"site": "F6", "mean": -0.83, "tensor": [[-0.95, -0.13, 0.2], [-0.17, -0.75, 0.04], [0.2, 0.07, -0.8]]}, {"site": "F7", "mean": -0.84, "tensor": [[-1.02, -0.15, 0.1], [-0.18, -0.77, 0.1], [0.1, 0.1, -0.72]]}, {"site": "F8", "mean": -0.69, "tensor": [[-0.29, 0.09, -0.13], [0.06, -0.58, 0.51], [-0.11, 0.5, -1.2]]}, {"site": "F9", "mean": -0.7, "tensor": [[-1.03, -0.4, 0.41], [-0.4, -0.52, 0.22], [0.42, 0.25, -0.55]]}, {"site": "F10", "mean": -0.7, "tensor": [[-0.57, 0.47, -0.16], [0.48, -1.14, 0.28], [-0.19, 0.33, -0.39]]}]}, "structure": {"cell": {"a": 5.354, "b": 9.859, "c": 11.879, "beta": 99.41}, "sites": [["Cr", "4e", 0.3306, 0.2451, 0.2106], ["Sb", "2a", 0, 0, 0], ["Sb", "2c", 0, 0, 0.5], ["F", "4e", 0.0388, 0.1968, 0.2308], ["F", "4e", 0.0856, 0.5788, 0.6445], ["F", "4e", 0.1296, 0.0856, 0.6482], ["F", "4e", 0.1825, 0.6571, 0.0459], ["F", "4e", 0.2098, 0.159, 0.0546], ["F", "4e", 0.2723, 0.0688, 0.4377], ["F", "4e", 0.2813, 0.5797, 0.453], ["F", "4e", 0.4143, 0.1741, 0.8362], ["F", "4e", 0.4576, 0.6848, 0.8617], ["F", "4e", 0.4919, 0.1012, 0.2504]], "relaxed_in": "r²SCAN+U+rVV10 (U = 1 eV on Cr)", "starting_structure": "a calculated one from the Materials Project"}, "ground_state": {"method": "r²SCAN+U+rVV10", "program": "dft", "energy_above_hull_meV_per_atom": 0, "magnetic_order": "ferromagnetic", "kind_of_order_is_decided_in_this_method": false}, "notes_on_the_results": {"notes": ["Where the gap without exact exchange is narrow or closed, as it is here, HSE06's electronic permittivity can be far off.", "The remaining notes are on the crystal's structure and ground state.", "The magnetic order is undecided, since the lowest states are too close to rank with confidence."]}, "run_times": {"this_property": ["HSE06 single point (48 atoms, 16 k-points, spin-polarised): 28 min on 16 vCPUs (AMD EPYC).", "HSE06 DFPT permittivity and Born charges with their ground state (48 atoms, 16 k-points, further k-points of its own for the field's response, spin-polarised): 24 min on 32 vCPUs (AMD EPYC).", "Together these used 20 vCPU-hours."]}}